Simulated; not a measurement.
{"formula": "NiRhAsO6", "space_group": "P-31c", "property": "lattice thermal conductivity", "of": {"temperature_K": 600}, "method": {"name": "the phonons' Boltzmann equation with three-phonon, four-phonon and isotope scattering but none by electrons or spins, and wave-like tunnelling between branches, on forces from r²SCAN+U", "program": "The DFT code, phono3py 4.13 and FourPhonon 1.3, with our own scripts for the force constants", "known_error": "In our test on six metals, against the lattice's part in published calculations that have the electrons' scattering, three came within 15% and three were about 2 to 4 times too high, and four carbides and nitrides that we checked for their high values were 4 to 9 times too high."}, "notes": ["The crystal is taken as perfectly ordered, and any mixing of its elements on one kind of site, as in a solid solution, would usually lower the conductivity, and greatly if their masses differ widely.", "The conductivity is a mean over directions, for the perfect lattice as it is at 0 K, whether or not that survives to this temperature.", "The force constants were fitted to the forces in 78 randomly displaced supercells, without the long-range forces of Born charges, which need a gap.", "The forces are those of the ferrimagnetic state that was calculated, at 0 K. Heat that the spins carry is left out, and so is their scattering of phonons. That scattering would lower the lattice's part, above all where the spins are disordered.", "The strongest bonds set the cubic forces' share, which says little of a loosely held atom.", "The carriers' medians are weighted by the heat that each mode carries, and that of the free path needn't be the product of the other two. These medians follow whichever modes still carry the heat, so more scattering can raise them.", "Branches are counted from the lowest at each wavevector.", "The phonons' mesh has 405 wavevectors, and a listed mode's share of the heat is that of all its equivalent wavevectors together. The modes nearest Γ also stand for the longer waves that the mesh misses, so their shares, and those of the lowest frequencies, depend on the mesh.", "Tunnelling between branches is in the conductivity, and is left out of the shares of the heat and of the medians.", "The heat capacity and the diffusivity too are the vibrations' alone.", "The supercells' electrons are smeared by 0.2 eV, which weakens any anomaly that comes from the Fermi surface.", "Wavevectors q are in the reciprocal axes of the conventional cell.", "The remaining notes are on the crystal's structure and ground state.", "r²SCAN+U can choose the wrong magnetic order, or give one to a crystal that really has none."], "caution": "Some of these results are doubtful; see the notes after them.", "structure": {"cell": {"a": 4.929, "c": 8.638}, "sites": [["Ni", "2b", 0, 0, 0], ["Rh", "2c", "1/3", "2/3", 0.25], ["As", "2d", "2/3", "1/3", 0.25], ["O", "12i", 0.0174, 0.3616, 0.6329]], "relaxed_in": "r²SCAN+U (U = 2.4 eV on Ni)", "starting_structure": "a calculated one from the Alexandria database"}, "values": {"conductivity_W_per_m_K": 6.4, "conductivity_by_axis_W_per_m_K": {"a": 7.4, "b": 7.4, "c": 4.5}, "isotopically_pure_conductivity_W_per_m_K": 6.4, "conductivity_in_100_nm_grains_W_per_m_K": 4.8, "conductivity_by_axis_within_one_100_nm_grain_W_per_m_K": {"a": 5.6, "b": 5.6, "c": 3.2}, "frequency_below_which_heat_is_carried_in_100_nm_grains_cm-1": {"50%": 107, "90%": 231}, "percent_of_heat_by_the_lowest_three_branches_in_100_nm_grains": 56, "lattice_thermal_diffusivity_mm2_per_s": 1.7, "isochoric_heat_capacity_MJ_per_m3_K": 3.74, "heat_carriers": {"median_free_path_nm": 21, "median_speed_km_per_s": 3.5, "median_lifetime_ps": 5.4, "percent_of_heat_capacity_that_carries_half_the_heat": 0.88}, "frequency_below_which_heat_is_carried_cm-1": {"50%": 85, "90%": 213}, "percent_of_heat_by_frequency_cm-1": {"0 to 50": 21, "50 to 100": 36, "100 to 150": 25, "150 to 200": 5, "200 to 250": 6, "250 to 300": 2, "over 300": 4}, "percent_of_heat_by_branch": {"1": 21, "2": 24, "3": 20, "4": 7, "5": 9, "6": 5, "7 to 54": 14}, "modes_that_carry_the_most_heat": [{"branch": 3, "at": "q = (1/9, 0, 0)", "equivalent_wavevectors": 6, "frequency_cm-1": 66, "speed_km_per_s": 7.5, "lifetime_ps": 15, "percent_of_heat": 8.5}, {"branch": 1, "at": "q = (1/9, 0, 1/5)", "equivalent_wavevectors": 12, "frequency_cm-1": 42, "speed_km_per_s": 3.5, "lifetime_ps": 31, "percent_of_heat": 6.8}, {"branch": 2, "at": "q = (1/9, 0, 0)", "equivalent_wavevectors": 6, "frequency_cm-1": 36, "speed_km_per_s": 4.0, "lifetime_ps": 34, "percent_of_heat": 5.9}, {"branch": 3, "at": "q = (1/9, 0, 1/5)", "equivalent_wavevectors": 12, "frequency_cm-1": 77, "speed_km_per_s": 6.7, "lifetime_ps": 5.5, "percent_of_heat": 4.2}, {"branch": 3, "at": "q = (0, 0, 1/5)", "equivalent_wavevectors": 2, "frequency_cm-1": 43, "speed_km_per_s": 5.4, "lifetime_ps": 34, "percent_of_heat": 3.4}, {"branch": 2, "at": "q = (1/9, 0, 1/5)", "equivalent_wavevectors": 12, "frequency_cm-1": 44, "speed_km_per_s": 3.8, "lifetime_ps": 12, "percent_of_heat": 3.1}, {"branch": 5, "at": "q = (2/9, 0, 1/5)", "equivalent_wavevectors": 12, "frequency_cm-1": 132, "speed_km_per_s": 6.5, "lifetime_ps": 3.4, "percent_of_heat": 1.9}, {"branch": 2, "at": "q = (1/9, 0, 2/5)", "equivalent_wavevectors": 12, "frequency_cm-1": 64, "speed_km_per_s": 3.4, "lifetime_ps": 10, "percent_of_heat": 1.6}], "heat_capacity_weighted_anharmonic_linewidth_percent_of_frequency": 2.9, "cubic_forces_at_classical_thermal_displacements_percent_of_harmonic": 18, "four_phonon_percent_of_heat_carrying_phonons_scattering": 8, "tunnelling_percent_of_conductivity": 7}, "ground_state": {"method": "r²SCAN+U", "program": "dft", "energy_above_hull_meV_per_atom": 86, "magnetic_order": "ferrimagnetic"}, "notes_on_the_results": {"notes": ["In r²SCAN+U the crystal has no gap, or one of under 0.1 eV. Heat that electrons carry, which is most of a good metal's, is left out, and so is their scattering of phonons. In our test, InAs, InSb and black phosphorus, whose calculated gaps are under 0.1 eV, came within 13% of their measured conductivities. Cu, TiC and θ-TaN came within 15% of the lattice's part in published calculations that have that scattering, but W was 4 times as high. Al was about 2 to 3.5 times as high as published even without it. TiN, HfN, TaC and NbC, which were checked for their high values, were 4 to 9 times as high as published lattice parts.", "The conductivity would be 9% higher without four-phonon scattering, and unchanged in the relaxation-time approximation.", "Our own correction for the longest sound waves, which phono3py's mesh samples poorly, gives 13% of the conductivity.", "The grains' walls are taken to scatter every phonon. The conductivity in grains includes 0.46 W/(m K) of tunnelling, which was calculated again with the walls' scattering added to the modes' widths. The values by axis within one grain include tunnelling.", "Tunnelling isn't calculated again for the mean values without four-phonon scattering and with one isotope of each element, but is held at 0.46 W/(m K).", "By the fitted force constants, the lowest optical mode at Γ is 99 cm⁻¹, moving the atoms mostly perpendicular to c, with 41% of its kinetic energy on Rh, 32% on As and 27% on O; and the lowest mode of the waves that double the cell, at A, is 64 cm⁻¹, moving the atoms mostly perpendicular to c, with 34% of its kinetic energy on Rh, 28% on O, 25% on As and 13% on Ni. A mode can be low because its atoms are heavy, so these shares needn't show which atom is held most loosely.", "A separate calculation of its harmonic spectrum, by frozen waves, found no imaginary mode at its own wavevectors.", "The remaining notes are on the crystal's structure and ground state.", "The Ni and Rh ions lie on a symmetry axis and, by a rough count from the net moment, may have their d level partly filled, and no run started from a Jahn–Teller distortion that alternates from ion to ion. So r²SCAN+U could have missed a gap that needs such a distortion, or an order of the orbitals or charges.", "The crystal comes out as a metal with its U, which suits insulators: a U favours moments, and an order of charges or orbitals that would open a gap can be missed.", "The ground state leaves out spin–orbit coupling, which is strong on Rh, and can change or remove the moments, and with them the order and any gap."]}, "run_times": {"this_property": ["Drawing of randomly displaced supercells: 2 s on 4 vCPUs (AMD EPYC).", "r²SCAN+U single point, 82 runs (spin-polarised): from 35 s (54 atoms, 3×3×3 k-mesh) to 4.6 min (90 atoms, 48 k-points) on 16 vCPUs (AMD EPYC), summing to 2.3 h.", "phono3py and FourPhonon, phonon Boltzmann transport with three-phonon scattering and randomly sampled four-phonon processes, after a fit of force constants to given forces (18 atoms, 405 three-phonon q-points): 3.5 min on 16 vCPUs (AMD EPYC).", "Together these used 37 vCPU-hours."]}}